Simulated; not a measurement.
{"formula": "AgCuAl2Se4", "space_group": "I-42m", "property": "point defect", "of": {"defect": "Al on Cu's site"}, "method": {"name": "r²SCAN supercell at one k-point, searched from several starting structures in PBEsol, corrected for its size, and set against HSE06's band edges", "program": "VASP 6.6.1, with our DFT code for the band edges and the permittivity, and pydefect 0.10.1 for the correction", "known_error": "This sort of defect wasn't checked systematically, but donors' levels deeper than 0.1 eV were 0.4 eV from measured ones on average, and anion vacancies' 0.6 eV; formation energies were 0.5 eV off for Schottky and Frenkel pairs, nearly all in halides, and a like calculation of neutral oxygen vacancies was 0.8 eV off."}, "notes": ["Charges from +2 to 0 were calculated, in a supercell of 48 atoms whose images lie 10.6 Å apart. There, at one mean-value k-point, away from Γ, VASP relaxed eleven defect structures with PBEsol, and then, with r²SCAN, the best at each charge that the defect held. A relaxation stops, often at its first step in the second functional, once it is predicted to gain under 4 meV more in the first or 8 meV in the second, and that gain is counted. One that runs out of steps may have up to 50 meV left. The size correction (after Kumagai and Oba) uses a static permittivity of 8.3 to 8.9 by axis.", "Only the nearest neighbours are listed, so longer bonds may be left out.", "The remaining notes are on the crystal's structure and ground state.", "r²SCAN puts Cu's and Ag's filled d levels too high, so such a compound's gap is typically 0.6 to 1.1 eV too narrow, and can close."], "caution": "Some of these results are doubtful; see the notes after them.", "values": {"host_band_gap_eV": 1.75, "stable_charges": [2, 0], "further_charges_may_be_stable": true, "transition_levels": [{"charges": "+2/0", "above_valence_band_eV": 1.41, "below_conduction_band_eV": 0.33}], "formation_energy_with_fermi_level_at_valence_band_top_eV": {"+2": -0.43, "0": 2.39}, "formation_energy_with_fermi_level_in_mid_gap_eV": 1.31, "growth_for_these_energies": {"favours_the_defect": "most", "chemical_potentials_from_elements_at_0_K_eV": {"Al": -1.19, "Cu": -0.05}, "in_equilibrium_with": ["the phases into which the crystal would decompose, in its place", "elemental Ag", "solid AgAlSe₂ from the Materials Project", "solid CuAlSe₂ from the Materials Project", "solid CuAl₅Se₈ (structure by analogy)"]}, "opposite_growth": {"chemical_potentials_from_elements_at_0_K_eV": {"Al": -2.26, "Cu": -0.1}, "in_equilibrium_with": ["the phases into which the crystal would decompose, in its place", "solid CuAlSe₂ from the Materials Project", "solid Cu₂AlSe₃ from OQMD"], "adds_to_formation_energy_eV": 1.03}}, "structure": {"cell": {"a": 5.595, "c": 11.775}, "sites": [["Ag", "2a", 0, 0, 0], ["Cu", "2b", 0, 0, 0.5], ["Al", "4d", 0, 0.5, 0.25], ["Se", "8i", 0.2346, 0.2346, 0.368]], "relaxed_in": "r²SCAN", "starting_structure": "a calculated one from the Alexandria database"}, "ground_state": {"method": "r²SCAN", "program": "our DFT code", "energy_above_hull_meV_per_atom": 34, "magnetic_order": "none"}, "notes_on_the_results": {"notes": ["Aligned by the mean electrostatic potential, HSE06's valence-band top lies 0.59 eV below r²SCAN's, and its conduction-band bottom 0.07 eV above r²SCAN's, whose gap is 1.09 eV with the supercell's settings. Unless it is said below, a deep level stays put while those edges move, so its depth changes by that edge's shift.", "The level (+2/0) takes more than one electron at once (negative U), and there the charge +1 lies 0.21 eV higher by a hydrogen-like estimate.", "At a charge of +2, it has 4 Se at 2.41 Å, where Cu had 4 Se at 2.42 Å. At a charge of 0, it has 4 Se at 2.42 to 2.81 Å and 1 Ag at 2.48 Å, where Cu had 4 Se at 2.42 Å, and lies 0.7 Å off the site, and one Ag atom has moved 1.4 Å towards the defect's site.", "These energies put the crystal 34 meV per atom above its competing phases of other formulas, so it is taken as level with them, which narrows the chemical potentials' range or fixes them.", "No run was made at a negative charge, since the search stops where PBEsol shows no level of the defect's own for more electrons, so such a state isn't ruled out.", "With the Fermi level less than 0.22 eV above the valence-band top its energy is below zero, so it would form until it had pushed the Fermi level back."]}, "run_times": {"this_property": ["Our DFT code, r²SCAN single point (8 atoms, 75 k-points): 11 s on 4 vCPUs (Intel Xeon Platinum 8488C).", "Our DFT code, HSE06 single point (8 atoms, 75 k-points): 35 s on 16 vCPUs (Intel Xeon).", "Our DFT code, r²SCAN single point with band energies (8 atoms, 147 k-points, bands at 4 k-points): 12 s on 4 vCPUs (Intel Xeon).", "Our DFT code, r²SCAN DFPT Γ-point phonons, permittivity and Born charges with their ground state (8 atoms, 147 k-points, 8×8×8 k-mesh for the density and further k-points of its own for the field's response): 3.2 min on 4 vCPUs (Intel Xeon 6975P-C).", "pydefect, finite-size charge corrections, 10 runs: 3 to 4 s each on 4 vCPUs (Intel Xeon), summing to 33 s.", "Its runs, timed or not, include those on the perfect crystal, and any on an element, but not those behind its hull of competing phases."]}}